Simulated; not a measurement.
{"formula": "Hf2Ga", "space_group": "I4/mcm", "property": "phonon-limited electrical resistivity", "method": {"name": "Harmonic phonons and their coupling to the electrons by linear response in r²SCAN, without spin–orbit coupling, and then the Boltzmann equation, whose result our own script scales to the converged plasma energy", "program": "dft", "known_error": "In our tests it gave 0.35 to 1.6 times the measured resistivities of 37 compounds, and typically 0.85 times."}, "notes": ["The mesh of phonons stands for a supercell 16 Å wide. The electrons' smearing of 0.4 eV, with which the phonons were calculated, can hide a weak charge-density wave. For the sums over the Fermi surface, the phonons and their coupling were interpolated onto a much denser mesh.", "The resistivity that is given without an axis is the inverse of the conductivity's mean over directions, the mean free path is a mean too, and the plasma energy a root mean square.", "In our tests on 20 superconductors, λ in r²SCAN was typically 1.5 times the value inferred from experiment."], "values": {"resistivity_300K_microohm_cm": 37, "resistivity_by_axis_300K_microohm_cm": {"a": 57, "c": 22}, "resistivity_rise_300K_percent_per_K": 0.35, "resistivity_77K_microohm_cm": 7.0, "resistivity_of_8nm_wire_along_best_of_three_axes_300K_microohm_cm": 27, "current_weighted_mean_free_path_300K_nm": 3.4, "drude_lifetime_300K_fs": 7.5, "electronic_thermal_conductivity_by_wiedemann_franz_300K_W_per_m_K": 20, "plasma_energy_eV": 4.2, "plasma_energy_by_axis_eV": {"a": 3.5, "c": 5.4}, "root_mean_square_fermi_speed_1e6_m_per_s": 0.38, "states_of_both_spins_at_fermi_level_per_eV_per_atom": 0.89, "electron_phonon_coupling_lambda": 0.55, "transport_electron_phonon_coupling": 0.59, "phonon_energy_below_which_half_of_the_transport_coupling_lies_meV": 12, "phonon_energy_below_which_half_of_the_resistivity_at_77K_lies_meV": 12}, "structure": {"cell": {"a": 6.682, "c": 5.263}, "sites": [["Hf", "8h", 0.1541, 0.6541, 0], ["Ga", "4a", 0, 0, 0.25]], "relaxed_in": "r²SCAN", "starting_structure": "a measured one from the Crystallography Open Database"}, "ground_state": {"method": "r²SCAN", "program": "dft", "energy_above_hull_meV_per_atom": 0, "magnetic_order": "none"}, "notes_on_the_results": {"notes": ["In μΩ cm, the resistivity is 1207 times the transport coupling, λ_tr, over the square of the plasma energy in eV, times 0.97 for how fully 300 K excites the phonons, and times 0.94 for the rest: the current favours the states that scatter least, and the bands change within kT of the Fermi level. The rise with temperature and the value at 77 K are by Ziman's formula, which at 77 K lay 10 to 80% above the full Boltzmann equation in our tests.", "The wire is a square one along c, the best of three directions at right angles, whose walls scatter every electron diffusely. Wires in other directions may differ: in our two tests on cubic metals, they gave up to 7% more in NiAl, and about twice as much in ReO₃.", "The mean free path isn't scaled to the converged plasma energy, and its convergence with the mesh for the Fermi surface wasn't checked. With an eighth of the points on the mesh for the Fermi surface, the resistivity comes out within 1%, and changes by up to 2% along single directions, and the wire's differs by 2%. The full mesh's density of states is within 3% of the converged one. The phonons' own mesh wasn't refined. The phonons were calculated directly at none of the wavevectors that would double the primitive cell, so an instability there could be missed."]}, "run_times": {"this_property": ["r²SCAN single point, 2 runs (6 atoms): 4 s (96 k-points) and 15 s (768 k-points) on 4 vCPUs.", "r²SCAN relaxation, 2 runs (6 atoms, 5 steps): 8 s (7×7×7 k-mesh) and 17 s (768 k-points) on 4 vCPUs.", "r²SCAN DFPT electron–phonon coupling with its ground state, Boltzmann resistivity and Eliashberg equations (6 atoms, 6×6×6 k-mesh, 3×3×3 q-mesh, 16×16×16 fine k- and q-mesh): 8.7 min on 60 vCPUs (Intel Xeon).", "Together these used 8.7 vCPU-hours."]}}